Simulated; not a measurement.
{"pair": "Rb–Rb", "atomic_numbers": [37, 37], "series": ["Short-range repulsion between Rb and another atom", "Short-range repulsion between two atoms of one element"], "about": "The energy of two neutral atoms as they're pushed together, over that of the separate atoms in the same method. It sets how an ion scatters and slows in plasma etching, sputtering and implantation. Each value is that of the lowest electronic state found with the nuclei at rest. A real collision can be too fast to stay in that state, and can eject electrons, and in a solid the neighbours change the last few eV.", "method": "All-electron calculations in PySCF, spin-unrestricted, with scalar relativity (spin-free X2C), Gaussian nuclei, density fitting and no spin–orbit coupling. The basis is Dyall's uncontracted all-electron triple-zeta one, to which we added even-tempered diffuse functions, and d and f functions in its gaps. It has no counterpoise correction. Of the functionals, r²SCAN is the main one, and only ωB97M-V has a term for dispersion.", "search": "At each distance r²SCAN searched the spins and the numbers of filled σ, π, δ and φ orbitals, in the like double-zeta basis, with real orbitals and the symmetry C2v. It moved one electron at a time, tried the neighbouring distances' configurations and orbitals, and tried opposite spins on the two atoms. The other methods ranked up to twelve of its configurations within 2 eV of its lowest, in that basis. Its own lowest few and each of theirs were then run in the triple-zeta basis, where each method gives its lowest. They all start from r²SCAN's orbitals, so they can miss a state that it puts higher or lacks, as where Hartree–Fock would part the two spins further, or slide into another of the same symmetry. No solution's stability was tested, so one may be a saddle point, and too high. For each free atom, up to eight within 2 eV were run in every method. A d-block atom was also run from every high-spin filling of its s and d orbitals, and of their hybrids. Under about 100 eV, Hartree–Fock then made a like search of its own for the pair, and gives the lower of its two results. MP2 and CCSD(T) weren't run on that search's states.", "correlated_methods": "CCSD(T) is unrestricted MP2 in the triple-zeta basis, plus the difference between CCSD(T) and MP2 in the double-zeta one, without its highest empty orbitals. For the pair it's the lowest over the configurations that are lowest in r²SCAN, ωB97M-V or MP2. A run with an amplitude over 0.6 has broken down, and isn't counted, for the pair or for an atom. CCSD(T) also needs the same Hartree–Fock determinant in both bases. So under 100 eV it isn't given where a jump in the difference between their MP2 correlation energies suggests otherwise, as at about 0.2% of points. MP2 and CCSD(T) correlate the outer 18 of the 74 electrons, and are given only at distances where a gap still lies between those and the rest. In MP2 tests of four heavy pairs that freeze shallow shells, that raised the repulsion by up to 4% at 20 to 110 eV, and by up to 16% at a few eV.", "formulas": "ZBL, Kr–C and Molière aren't calculations of this pair. They're the general screened Coulomb formulas that simulators of sputtering and implantation use, with the last two on Firsov's screening length, as in SDTrimSP's manual (Mutzke et al., report IPP 2019-02).", "numerical_checks": "A sample of 89 pairs was searched again, about twice as widely. Atoms with open d shells are the hardest to search, and there is one such atom in 39 of those pairs, and two in 14. Of the sample's 1845 distances, the second search was over 0.05 eV lower at 5 (at worst by 0.08 eV, for Mg–La at 2.2 Å, or 4% of its energy of 2.11 eV), and the first at 4 (at worst by 0.12 eV, for Br–Zr at 2 Å, or 7.1% of its energy of -1.67 eV). At 24 test geometries of 12 pairs, a much finer grid, exact integrals on the same density, and dropping fewer nearly dependent functions each moved r²SCAN's repulsion by at most 0.004 eV, and at most 0.7%.", "lab_check": "This sort of pair hasn't been checked against measurements, which we have only for pairs of noble gases. Pairs of noble gases missed our check against 26 curves of 14 pairs, which were fitted to the scattering of fast beams between 1954 and 1974, and mostly come from one review (Leonas, Sov. Phys. Usp. 15, 266 (1973)). At the middles of those curves, from 0.4 to 78 eV, r²SCAN's closest approach is off by a mean 5.4% (the mark was 5%, the signed mean is +3.7% and the worst 13%), CCSD(T)'s by 5.4% and the ZBL formula's by 9.7%. In its changes between pairs, of a mean 0.61 Å, r²SCAN is off by 21% (the mark was a third), with the right sign in 219 of the 222 over 0.1 Å.", "free_atoms_in_r²SCAN": {"Rb": {"spin": 1, "highest_filled_level_eV": -2.49}}, "energies_eV": [{"distance_Å": 0.3, "r²SCAN": 8709.7, "LDA": 8688.3, "PBE0": 8704.5, "ωB97M-V": 8710.3, "Hartree–Fock": 8720.6, "MP2": 8714.8, "CCSD(T)": 8716.0, "ZBL": 8762.1, "Kr–C": 8528.5, "Molière": 8945.9}, {"distance_Å": 0.35, "r²SCAN": 5874.6, "LDA": 5856.0, "PBE0": 5871.1, "ωB97M-V": 5876.2, "Hartree–Fock": 5889.4, "MP2": 5883.1, "CCSD(T)": 5884.3, "ZBL": 5896.2, "Kr–C": 5749.8, "Molière": 6294.4}, {"distance_Å": 0.4, "r²SCAN": 4072.0, "LDA": 4057.0, "PBE0": 4069.1, "ωB97M-V": 4073.6, "Hartree–Fock": 4083.2, "MP2": 4077.2, "CCSD(T)": 4078.4, "ZBL": 4105.0, "Kr–C": 4000.5, "Molière": 4570.1}, {"distance_Å": 0.45, "r²SCAN": 2945.8, "LDA": 2933.3, "PBE0": 2943.5, "ωB97M-V": 2947.5, "Hartree–Fock": 2955.9, "MP2": 2949.9, "CCSD(T)": 2951.1, "ZBL": 2937.0, "Kr–C": 2854.8, "Molière": 3393.5}, {"distance_Å": 0.5, "r²SCAN": 2197.2, "LDA": 2186.1, "PBE0": 2196.4, "ωB97M-V": 2199.2, "Hartree–Fock": 2212.2, "MP2": 2203.5, "CCSD(T)": 2205.0, "ZBL": 2148.6, "Kr–C": 2080.6, "Molière": 2562.0}, {"distance_Å": 0.6, "r²SCAN": 1183.0, "LDA": 1175.7, "PBE0": 1182.2, "ωB97M-V": 1184.2, "Hartree–Fock": 1190.3, "MP2": 1184.8, "CCSD(T)": 1185.9, "ZBL": 1211.4, "Kr–C": 1162.6, "Molière": 1512.2}, {"distance_Å": 0.7, "r²SCAN": 691.3, "LDA": 685.7, "PBE0": 691.0, "ωB97M-V": 692.6, "Hartree–Fock": 698.1, "MP2": 693.0, "CCSD(T)": 694.0, "ZBL": 719.8, "Kr–C": 684.6, "Molière": 921.7}, {"distance_Å": 0.8, "r²SCAN": 437.2, "LDA": 432.5, "PBE0": 437.0, "ωB97M-V": 438.3, "Hartree–Fock": 444.0, "MP2": 439.1, "CCSD(T)": 440.1, "ZBL": 444.6, "Kr–C": 419.2, "Molière": 574.3}, {"distance_Å": 0.9, "r²SCAN": 291.5, "LDA": 287.2, "PBE0": 291.3, "ωB97M-V": 292.4, "Hartree–Fock": 298.3, "MP2": 293.5, "CCSD(T)": 294.4, "ZBL": 283.1, "Kr–C": 264.2, "Molière": 363.7}, {"distance_Å": 1.0, "r²SCAN": 199.7, "LDA": 196.1, "PBE0": 199.7, "ωB97M-V": 200.8, "Hartree–Fock": 206.1, "MP2": 201.9, "CCSD(T)": 202.7, "ZBL": 184.8, "Kr–C": 170.2, "Molière": 233.3}, {"distance_Å": 1.1, "r²SCAN": 139.2, "LDA": 136.0, "PBE0": 139.2, "ωB97M-V": 140.4, "Hartree–Fock": 144.4, "MP2": 141.2, "CCSD(T)": 141.7, "ZBL": 123.3, "Kr–C": 111.5, "Molière": 151.1}, {"distance_Å": 1.2, "r²SCAN": 98.8, "LDA": 96.12, "PBE0": 98.95, "ωB97M-V": 99.89, "Hartree–Fock": 103.9, "MP2": 100.6, "CCSD(T)": 101.0, "ZBL": 83.8, "Kr–C": 73.98, "Molière": 98.73}, {"distance_Å": 1.3, "r²SCAN": 71.7, "LDA": 69.23, "PBE0": 71.72, "ωB97M-V": 72.6, "Hartree–Fock": 76.47, "MP2": 72.98, "CCSD(T)": 73.44, "ZBL": 57.96, "Kr–C": 49.58, "Molière": 64.95}, {"distance_Å": 1.4, "r²SCAN": 51.83, "LDA": 49.24, "PBE0": 51.55, "ωB97M-V": 52.08, "Hartree–Fock": 56.2, "MP2": 52.44, "CCSD(T)": 52.85, "ZBL": 40.73, "Kr–C": 33.49, "Molière": 42.98}, {"distance_Å": 1.5, "r²SCAN": 37.55, "LDA": 35.31, "PBE0": 37.29, "ωB97M-V": 37.7, "Hartree–Fock": 41.35, "MP2": 38.04, "CCSD(T)": 38.41, "ZBL": 29.04, "Kr–C": 22.78, "Molière": 28.59}, {"distance_Å": 1.6, "r²SCAN": 27.38, "LDA": 25.44, "PBE0": 27.14, "ωB97M-V": 27.44, "Hartree–Fock": 30.66, "MP2": 27.77, "CCSD(T)": 28.08, "ZBL": 20.98, "Kr–C": 15.57, "Molière": 19.1}, {"distance_Å": 1.8, "r²SCAN": 14.68, "LDA": 13.21, "PBE0": 14.49, "ωB97M-V": 14.6, "Hartree–Fock": 17.07, "MP2": 14.89, "CCSD(T)": 15.09, "ZBL": 11.34, "Kr–C": 7.372, "Molière": 8.625}, {"distance_Å": 2.0, "r²SCAN": 7.909, "LDA": 6.787, "PBE0": 7.761, "ωB97M-V": 7.738, "Hartree–Fock": 9.645, "MP2": 7.982, "CCSD(T)": 8.097, "ZBL": 6.379, "Kr–C": 3.539, "Molière": 3.943}, {"distance_Å": 2.2, "r²SCAN": 4.301, "LDA": 3.436, "PBE0": 4.185, "ωB97M-V": 4.082, "Hartree–Fock": 5.597, "MP2": 4.278, "CCSD(T)": 4.331, "ZBL": 3.701, "Kr–C": 1.716, "Molière": 1.82}, {"distance_Å": 2.4, "r²SCAN": 2.385, "LDA": 1.694, "PBE0": 2.286, "ωB97M-V": 2.136, "Hartree–Fock": 3.4, "MP2": 2.306, "CCSD(T)": 2.314, "ZBL": 2.2, "Kr–C": 0.84, "Molière": 0.848}, {"distance_Å": 2.6, "r²SCAN": 1.348, "LDA": 0.768, "PBE0": 1.253, "ωB97M-V": 1.082, "Hartree–Fock": 2.165, "MP2": 1.245, "CCSD(T)": 1.22, "ZBL": 1.332, "Kr–C": 0.414, "Molière": 0.397}, {"distance_Å": 2.8, "r²SCAN": 0.757, "LDA": 0.242, "PBE0": 0.656, "ωB97M-V": 0.478, "Hartree–Fock": 1.455, "MP2": 0.648, "CCSD(T)": 0.6, "ZBL": 0.818, "Kr–C": 0.205, "Molière": 0.187}, {"distance_Å": 3.0, "r²SCAN": 0.392, "LDA": -0.085, "PBE0": 0.279, "ωB97M-V": 0.101, "Hartree–Fock": 1.016, "MP2": 0.283, "CCSD(T)": 0.221, "ZBL": 0.508, "Kr–C": 0.102, "Molière": 0.089}, {"distance_Å": 3.25, "r²SCAN": 0.098, "LDA": -0.349, "PBE0": -0.033, "ωB97M-V": -0.209, "Hartree–Fock": 0.662, "MP2": -0.006, "CCSD(T)": -0.079, "ZBL": 0.283, "Kr–C": 0.043, "Molière": 0.035}, {"distance_Å": 3.5, "r²SCAN": -0.094, "LDA": -0.511, "PBE0": -0.238, "ωB97M-V": -0.411, "Hartree–Fock": 0.424, "MP2": -0.189, "CCSD(T)": -0.27, "ZBL": 0.16, "Kr–C": 0.018, "Molière": 0.014}], "closest_approach": {"about": "The turning point of a head-on collision with that energy in the centre-of-mass frame, by interpolating each method's energies.", "values": [{"energy_eV": 1, "distance_Å": {"r²SCAN": 2.705, "LDA": 2.538, "PBE0": 2.673, "ωB97M-V": 2.622, "Hartree–Fock": 3.009, "MP2": 2.67, "CCSD(T)": 2.66, "ZBL": 2.717, "Kr–C": 2.351, "Molière": 2.357}, "formulas'_errors_in_%_of_r²SCAN's_distance": {"ZBL": 0.4, "Kr–C": -13.1, "Molière": -12.9}, "of_the_methods_but_Hartree–Fock": {"spread_in_%_of_r²SCAN's_distance": 6.2, "against_ZBL": "all stop the atoms closer together"}}, {"energy_eV": 3, "distance_Å": {"r²SCAN": 2.321, "LDA": 2.239, "PBE0": 2.31, "ωB97M-V": 2.296, "Hartree–Fock": 2.453, "MP2": 2.315, "CCSD(T)": 2.317, "ZBL": 2.28, "Kr–C": 2.045, "Molière": 2.07}, "formulas'_errors_in_%_of_r²SCAN's_distance": {"ZBL": -1.8, "Kr–C": -11.9, "Molière": -10.8}, "of_the_methods_but_Hartree–Fock": {"spread_in_%_of_r²SCAN's_distance": 3.5, "against_ZBL": "they disagree on the sign"}}, {"energy_eV": 10, "distance_Å": {"r²SCAN": 1.924, "LDA": 1.884, "PBE0": 1.918, "ωB97M-V": 1.919, "Hartree–Fock": 1.987, "MP2": 1.928, "CCSD(T)": 1.932, "ZBL": 1.843, "Kr–C": 1.718, "Molière": 1.763}, "formulas'_errors_in_%_of_r²SCAN's_distance": {"ZBL": -4.2, "Kr–C": -10.7, "Molière": -8.4}, "of_the_methods_but_Hartree–Fock": {"spread_in_%_of_r²SCAN's_distance": 2.5, "against_ZBL": "all stop the atoms farther apart"}}, {"energy_eV": 30, "distance_Å": {"r²SCAN": 1.571, "LDA": 1.55, "PBE0": 1.568, "ωB97M-V": 1.572, "Hartree–Fock": 1.607, "MP2": 1.575, "CCSD(T)": 1.579, "ZBL": 1.49, "Kr–C": 1.428, "Molière": 1.488}, "formulas'_errors_in_%_of_r²SCAN's_distance": {"ZBL": -5.1, "Kr–C": -9.1, "Molière": -5.3}, "of_the_methods_but_Hartree–Fock": {"spread_in_%_of_r²SCAN's_distance": 1.9, "against_ZBL": "all stop the atoms farther apart"}}, {"energy_eV": 100, "distance_Å": {"r²SCAN": 1.196, "LDA": 1.188, "PBE0": 1.197, "ωB97M-V": 1.2, "Hartree–Fock": 1.212, "MP2": 1.202, "CCSD(T)": 1.203, "ZBL": 1.154, "Kr–C": 1.126, "Molière": 1.197}, "formulas'_errors_in_%_of_r²SCAN's_distance": {"ZBL": -3.6, "Kr–C": -5.9, "Molière": 0.1}, "of_the_methods_but_Hartree–Fock": {"spread_in_%_of_r²SCAN's_distance": 1.2, "against_ZBL": "all stop the atoms farther apart"}}, {"energy_eV": 300, "distance_Å": {"r²SCAN": 0.893, "LDA": 0.889, "PBE0": 0.892, "ωB97M-V": 0.893, "Hartree–Fock": 0.899, "MP2": 0.894, "CCSD(T)": 0.895, "ZBL": 0.887, "Kr–C": 0.872, "Molière": 0.943}, "formulas'_errors_in_%_of_r²SCAN's_distance": {"ZBL": -0.7, "Kr–C": -2.3, "Molière": 5.6}, "of_the_methods_but_Hartree–Fock": {"spread_in_%_of_r²SCAN's_distance": 0.7, "against_ZBL": "all stop the atoms farther apart"}}, {"energy_eV": 1000, "distance_Å": {"r²SCAN": 0.63, "LDA": 0.629, "PBE0": 0.63, "ωB97M-V": 0.63, "Hartree–Fock": 0.631, "MP2": 0.63, "CCSD(T)": 0.63, "ZBL": 0.636, "Kr–C": 0.628, "Molière": 0.683}, "formulas'_errors_in_%_of_r²SCAN's_distance": {"ZBL": 1.0, "Kr–C": -0.3, "Molière": 8.5}, "of_the_methods_but_Hartree–Fock": {"spread_in_%_of_r²SCAN's_distance": 0.3, "against_ZBL": "all stop the atoms closer together"}}, {"energy_eV": 3000, "distance_Å": {"r²SCAN": 0.447, "LDA": 0.4464, "PBE0": 0.4469, "ωB97M-V": 0.4471, "Hartree–Fock": 0.4476, "MP2": 0.4473, "CCSD(T)": 0.4473, "ZBL": 0.4467, "Kr–C": 0.4424, "Molière": 0.4716}, "formulas'_errors_in_%_of_r²SCAN's_distance": {"ZBL": -0.1, "Kr–C": -1.0, "Molière": 5.5}, "of_the_methods_but_Hartree–Fock": {"spread_in_%_of_r²SCAN's_distance": 0.2, "against_ZBL": "they disagree on the sign"}}]}, "momentum_transfer_cross_section": {"about": "The classical scattering integral of 1 − cos θ over the impact area, at that energy in the centre-of-mass frame, by our own quadrature. A calculated curve counts only where it's positive, so the pair's attraction is left out. The nuclear stopping is the energy that the moving atom loses to one at rest, integrated over the impact area, and so is that area times half its loss in a head-on collision. It's for the elements' mean masses, and leaves out electronic stopping.", "values": [{"energy_eV": 100, "area_Å²": {"r²SCAN": 5.38, "LDA": 5.29, "PBE0": 5.37, "ωB97M-V": 5.41, "Hartree–Fock": 5.55, "MP2": 5.42, "CCSD(T)": 5.44, "ZBL": 4.88, "Kr–C": 4.61, "Molière": 5.14}, "formulas'_errors_in_%_of_r²SCAN's_area": {"ZBL": -9.3, "Kr–C": -14.2, "Molière": -4.4}, "nuclear_stopping": {"Rb on Rb": {"energy_in_the_laboratory_eV": 200, "eV_Å²": {"r²SCAN": 538.0, "ZBL": 488.0}}}}, {"energy_eV": 300, "area_Å²": {"r²SCAN": 3.09, "LDA": 3.06, "PBE0": 3.09, "ωB97M-V": 3.1, "Hartree–Fock": 3.14, "MP2": 3.11, "CCSD(T)": 3.11, "ZBL": 2.95, "Kr–C": 2.85, "Molière": 3.29}, "formulas'_errors_in_%_of_r²SCAN's_area": {"ZBL": -4.3, "Kr–C": -7.6, "Molière": 6.7}, "nuclear_stopping": {"Rb on Rb": {"energy_in_the_laboratory_eV": 600, "eV_Å²": {"r²SCAN": 926.0, "ZBL": 886.0}}}}, {"energy_eV": 1000, "area_Å²": {"r²SCAN": 1.55, "LDA": 1.55, "PBE0": 1.55, "ωB97M-V": 1.55, "Hartree–Fock": 1.56, "MP2": 1.56, "CCSD(T)": 1.56, "ZBL": 1.58, "Kr–C": 1.54, "Molière": 1.82}, "formulas'_errors_in_%_of_r²SCAN's_area": {"ZBL": 1.7, "Kr–C": -1.1, "Molière": 17.3}, "nuclear_stopping": {"Rb on Rb": {"energy_in_the_laboratory_eV": 2000, "eV_Å²": {"r²SCAN": 1550.0, "ZBL": 1580.0}}}}, {"energy_eV": 3000, "area_Å²": {"r²SCAN": 0.813, "LDA": 0.811, "PBE0": 0.813, "ωB97M-V": 0.814, "Hartree–Fock": 0.816, "MP2": 0.814, "CCSD(T)": 0.815, "ZBL": 0.814, "Kr–C": 0.796, "Molière": 0.93}, "formulas'_errors_in_%_of_r²SCAN's_area": {"ZBL": 0.1, "Kr–C": -2.1, "Molière": 14.3}, "nuclear_stopping": {"Rb on Rb": {"energy_in_the_laboratory_eV": 6000, "eV_Å²": {"r²SCAN": 2440.0, "ZBL": 2440.0}}}}]}, "electronic_states": {"about": "In r²SCAN. The screening is the energy as a share of the bare nuclei's repulsion. The spin is the excess of electrons with one spin over those with the other, or 2S. Where S² is well over S(S + 1), the determinant mixes several spin states, and its spin needn't be the true ground state's. Other methods' spins are given where their lowest configuration's differs. A dipole is positive if the second atom's end is. The next configuration's energy is over the lowest's, and is given only where one that was run lies within 1 eV. It has to differ in its numbers of σ, π, δ or φ electrons, or of doubly filled orbitals.", "values": [{"distance_Å": 0.3, "screening": 0.133, "electrons": "29 σ, 32 π, 12 δ, 1 φ", "spin": 2, "S²": 2.0, "highest_filled_level_eV": -1.87, "spin_in_other_methods": {"MP2": 0, "CCSD(T)": 0}, "starts_tried": 12}, {"distance_Å": 0.35, "screening": 0.104, "electrons": "28 σ, 34 π, 12 δ", "spin": 2, "S²": 2.0, "highest_filled_level_eV": -3.96, "starts_tried": 17}, {"distance_Å": 0.4, "screening": 0.0826, "electrons": "28 σ, 34 π, 12 δ", "spin": 2, "S²": 2.0, "highest_filled_level_eV": -4.44, "next_configuration_eV": 0.89, "starts_tried": 12}, {"distance_Å": 0.45, "screening": 0.0672, "electrons": "28 σ, 34 π, 12 δ", "spin": 2, "S²": 2.0, "highest_filled_level_eV": -4.06, "next_configuration_eV": 0.85, "starts_tried": 12}, {"distance_Å": 0.5, "screening": 0.0557, "electrons": "30 σ, 32 π, 12 δ", "spin": 0, "S²": 0.0, "highest_filled_level_eV": -3.28, "starts_tried": 9}, {"distance_Å": 0.6, "screening": 0.036, "electrons": "30 σ, 32 π, 12 δ", "spin": 0, "S²": 0.0, "highest_filled_level_eV": -4.34, "starts_tried": 10}, {"distance_Å": 0.7, "screening": 0.0245, "electrons": "30 σ, 32 π, 12 δ", "spin": 0, "S²": 0.0, "highest_filled_level_eV": -3.58, "starts_tried": 13}, {"distance_Å": 0.8, "screening": 0.0177, "electrons": "30 σ, 32 π, 12 δ", "spin": 0, "S²": 0.0, "highest_filled_level_eV": -2.96, "starts_tried": 13}, {"distance_Å": 0.9, "screening": 0.0133, "electrons": "30 σ, 32 π, 12 δ", "spin": 0, "S²": 0.0, "highest_filled_level_eV": -2.41, "next_configuration_eV": 0.65, "starts_tried": 14}, {"distance_Å": 1.0, "screening": 0.0101, "electrons": "31 σ, 32 π, 11 δ", "spin": 2, "S²": 2.0, "highest_filled_level_eV": -3.04, "spin_in_other_methods": {"LDA": 0, "ωB97M-V": 0, "MP2": 0, "CCSD(T)": 0}, "next_configuration_eV": 0.35, "starts_tried": 16}, {"distance_Å": 1.1, "screening": 0.00777, "electrons": "31 σ, 32 π, 11 δ", "spin": 2, "S²": 2.0, "highest_filled_level_eV": -2.41, "spin_in_other_methods": {"Hartree–Fock": 4}, "next_configuration_eV": 0.16, "starts_tried": 25}, {"distance_Å": 1.2, "screening": 0.00601, "electrons": "32 σ, 32 π, 10 δ", "spin": 4, "S²": 6.0, "highest_filled_level_eV": -2.69, "spin_in_other_methods": {"LDA": 2, "ωB97M-V": 2, "MP2": 2, "CCSD(T)": 2}, "next_configuration_eV": 0.17, "starts_tried": 25}, {"distance_Å": 1.3, "screening": 0.00473, "electrons": "32 σ, 32 π, 10 δ", "spin": 4, "S²": 6.0, "highest_filled_level_eV": -2.62, "spin_in_other_methods": {"LDA": 2, "PBE0": 2, "ωB97M-V": 2, "MP2": 0, "CCSD(T)": 0}, "next_configuration_eV": 0.08, "starts_tried": 25}, {"distance_Å": 1.4, "screening": 0.00368, "electrons": "34 σ, 32 π, 8 δ", "spin": 0, "S²": 0.0, "highest_filled_level_eV": -3.52, "next_configuration_eV": 0.53, "starts_tried": 14}, {"distance_Å": 1.5, "screening": 0.00286, "electrons": "34 σ, 32 π, 8 δ", "spin": 0, "S²": 0.0, "highest_filled_level_eV": -3.2, "next_configuration_eV": 0.86, "starts_tried": 12}, {"distance_Å": 1.6, "screening": 0.00222, "electrons": "34 σ, 32 π, 8 δ", "spin": 0, "S²": 0.0, "highest_filled_level_eV": -3.01, "starts_tried": 12}, {"distance_Å": 1.8, "screening": 0.00134, "electrons": "34 σ, 32 π, 8 δ", "spin": 0, "S²": 0.0, "highest_filled_level_eV": -2.83, "starts_tried": 12}, {"distance_Å": 2.0, "screening": 0.000802, "electrons": "34 σ, 32 π, 8 δ", "spin": 0, "S²": 0.0, "highest_filled_level_eV": -2.75, "starts_tried": 12}, {"distance_Å": 2.2, "screening": 0.00048, "electrons": "34 σ, 32 π, 8 δ", "spin": 0, "S²": 0.0, "highest_filled_level_eV": -2.73, "starts_tried": 12}, {"distance_Å": 2.4, "screening": 0.00029, "electrons": "34 σ, 32 π, 8 δ", "spin": 0, "S²": 0.0, "highest_filled_level_eV": -2.72, "next_configuration_eV": 0.91, "starts_tried": 12}, {"distance_Å": 2.6, "screening": 0.000178, "electrons": "34 σ, 32 π, 8 δ", "spin": 0, "S²": 0.0, "highest_filled_level_eV": -2.71, "next_configuration_eV": 0.79, "starts_tried": 12}, {"distance_Å": 2.8, "screening": 0.000108, "electrons": "34 σ, 32 π, 8 δ", "spin": 0, "S²": 0.0, "highest_filled_level_eV": -2.69, "next_configuration_eV": 0.73, "starts_tried": 12}, {"distance_Å": 3.0, "screening": 5.97e-05, "electrons": "34 σ, 32 π, 8 δ", "spin": 0, "S²": 0.0, "highest_filled_level_eV": -2.67, "next_configuration_eV": 0.69, "starts_tried": 12}, {"distance_Å": 3.25, "screening": 1.62e-05, "electrons": "34 σ, 32 π, 8 δ", "spin": 0, "S²": 0.0, "highest_filled_level_eV": -2.62, "next_configuration_eV": 0.65, "starts_tried": 12}, {"distance_Å": 3.5, "screening": -1.67e-05, "electrons": "34 σ, 32 π, 8 δ", "spin": 0, "S²": 0.0, "highest_filled_level_eV": -2.57, "next_configuration_eV": 0.61, "starts_tried": 12}]}, "convergence_with_the_basis": [{"distance_Å": 0.45, "r²SCAN_eV": {"double_zeta": 2969.6, "triple_zeta": 2945.8, "quadruple_zeta": 2944.1}, "triple_over_quadruple_in_%": 0.1}, {"distance_Å": 0.9, "r²SCAN_eV": {"double_zeta": 293.5, "triple_zeta": 291.5, "quadruple_zeta": 290.6}, "triple_over_quadruple_in_%": 0.3}, {"distance_Å": 1.6, "r²SCAN_eV": {"double_zeta": 27.56, "triple_zeta": 27.38, "quadruple_zeta": 27.3}, "triple_over_quadruple_in_%": 0.3}, {"distance_Å": 2.4, "r²SCAN_eV": {"double_zeta": 2.371, "triple_zeta": 2.385, "quadruple_zeta": 2.373}, "triple_over_quadruple_in_%": 0.5}], "against_VASP": {"about": "How close VASP's PAW files can come. These are other runs than those above: r²SCAN without spin and with Fermi smearing of 0.3 eV, for the pair and its atoms, so that both codes treat spin and occupations alike. The values are free energies. VASP had its PBE-made files, a cubic box of 11 Å and the stated cutoff. Its error is against PySCF with all electrons, and includes those of its frozen cores, its overlapping spheres, its cutoff and its box, and that of PySCF's basis. The box's reached 3.5% in tests with Cs, at 3 eV. VASP's error is given as a percentage only where the all-electron repulsion is over 3 eV. A null is a run that didn't converge or finish, as VASP's may not where its spheres overlap far.", "values": [{"distance_Å": 1.0, "all_electrons_eV": 199.9, "VASP_eV": {"Rb_pv at 400 eV": 165.9, "Rb_sv at 400 eV": 110.5, "Rb_sv_GW at 900 eV": null}, "error_in_%": {"Rb_pv at 400 eV": -17.0, "Rb_sv at 400 eV": -44.7}}, {"distance_Å": 1.1, "all_electrons_eV": 139.5, "VASP_eV": {"Rb_pv at 400 eV": 123.3, "Rb_sv at 400 eV": 85.49, "Rb_sv_GW at 900 eV": 137.4}, "error_in_%": {"Rb_pv at 400 eV": -11.6, "Rb_sv at 400 eV": -38.7, "Rb_sv_GW at 900 eV": -1.5}}, {"distance_Å": 1.2, "all_electrons_eV": 99.25, "VASP_eV": {"Rb_pv at 400 eV": 92.36, "Rb_sv at 400 eV": 79.02, "Rb_sv_GW at 900 eV": 100.4}, "error_in_%": {"Rb_pv at 400 eV": -6.9, "Rb_sv at 400 eV": -20.4, "Rb_sv_GW at 900 eV": 1.2}}, {"distance_Å": 1.3, "all_electrons_eV": 71.85, "VASP_eV": {"Rb_pv at 400 eV": 69.93, "Rb_sv at 400 eV": 70.03, "Rb_sv_GW at 900 eV": 73.69}, "error_in_%": {"Rb_pv at 400 eV": -2.7, "Rb_sv at 400 eV": -2.5, "Rb_sv_GW at 900 eV": 2.6}}, {"distance_Å": 1.4, "all_electrons_eV": 52.01, "VASP_eV": {"Rb_pv at 400 eV": 53.54, "Rb_sv at 400 eV": 54.67, "Rb_sv_GW at 900 eV": 53.59}, "error_in_%": {"Rb_pv at 400 eV": 2.9, "Rb_sv at 400 eV": 5.1, "Rb_sv_GW at 900 eV": 3.0}}, {"distance_Å": 1.5, "all_electrons_eV": 37.78, "VASP_eV": {"Rb_pv at 400 eV": 41.14, "Rb_sv at 400 eV": 40.72, "Rb_sv_GW at 900 eV": 38.78}, "error_in_%": {"Rb_pv at 400 eV": 8.9, "Rb_sv at 400 eV": 7.8, "Rb_sv_GW at 900 eV": 2.7}}, {"distance_Å": 1.6, "all_electrons_eV": 27.61, "VASP_eV": {"Rb_pv at 400 eV": 31.34, "Rb_sv at 400 eV": 29.83, "Rb_sv_GW at 900 eV": 28.14}, "error_in_%": {"Rb_pv at 400 eV": 13.5, "Rb_sv at 400 eV": 8.0, "Rb_sv_GW at 900 eV": 1.9}}, {"distance_Å": 1.8, "all_electrons_eV": 14.91, "VASP_eV": {"Rb_pv at 400 eV": 17.42, "Rb_sv at 400 eV": 15.83, "Rb_sv_GW at 900 eV": 15.04}, "error_in_%": {"Rb_pv at 400 eV": 16.9, "Rb_sv at 400 eV": 6.2, "Rb_sv_GW at 900 eV": 0.9}}, {"distance_Å": 2.0, "all_electrons_eV": 8.116, "VASP_eV": {"Rb_pv at 400 eV": 9.428, "Rb_sv at 400 eV": 8.505, "Rb_sv_GW at 900 eV": 8.207}, "error_in_%": {"Rb_pv at 400 eV": 16.2, "Rb_sv at 400 eV": 4.8, "Rb_sv_GW at 900 eV": 1.1}}, {"distance_Å": 2.2, "all_electrons_eV": 4.486, "VASP_eV": {"Rb_pv at 400 eV": 5.139, "Rb_sv at 400 eV": 4.677, "Rb_sv_GW at 900 eV": 4.571}, "error_in_%": {"Rb_pv at 400 eV": 14.6, "Rb_sv at 400 eV": 4.2, "Rb_sv_GW at 900 eV": 1.9}}]}, "run_times": ["a free atom's levels in PySCF, in r²SCAN and then Hartree–Fock, to choose its frozen core (1 atoms): 5 s on 16 vCPUs (AMD EPYC).", "all-electron runs of a free atom in PySCF: a search of its configurations in r²SCAN, and then LDA, PBE0, ωB97M-V, Hartree–Fock, MP2 and CCSD(T) (1 atoms): 30 s on 16 vCPUs (AMD EPYC).", "all-electron runs of the pair at each distance in PySCF: a search of its configurations in r²SCAN, and then LDA, PBE0, ωB97M-V, Hartree–Fock, MP2 and CCSD(T) (2 atoms): 3,851 s on 32 vCPUs (AMD EPYC).", "a search of the pair's configurations, in all-electron Hartree–Fock in PySCF (2 atoms): 1,637 s on 16 vCPUs (AMD EPYC).", "all-electron r²SCAN single points without spin in PySCF, of the pair and its atoms (2 atoms): 132 s on 16 vCPUs (AMD EPYC)."]}